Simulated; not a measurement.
{"formula": "Hf2NiPdCu2Al2", "space_group": "P-4m2", "property": "relaxed structure and formation energy", "method": {"name": "r²SCAN", "program": "dft", "known_error": "On alloys and other crystals with few anions or none in our tests, it missed measured formation enthalpies by 0.05 eV per atom and volumes by 1.5% on average. Its competing phases and elements may have used any of our builds. Put on one zero, their energies agreed within 0.13 meV per atom in nine of ten, but about one magnetic run in fifty ended in another state."}, "notes": ["A learned potential took the relaxation's first steps, and DFT finished it. No distortion of lower symmetry was looked for, except any that an order of spins or orbitals brings, so the crystal may be unstable against one.", "The values with spin–orbit coupling rest on a further run, with no atom moved. All the others leave it out.", "The hull is built from a list of measured and predicted phases of these elements, in the same method. Most of those were relaxed by a learned potential and then loosely by DFT, which in a few left the potential's cell as it was.", "In our tests the cohesive energies of 22 transition metals missed by 0.4 eV per atom on average, and a compound carries its elements' errors in proportion.", "The states at the Fermi level are averaged over about 0.1 eV.", "A label such as Cu1 counts that element's sites, in the structure's order.", "Our list of phases has no other structure of this formula, so none was compared."], "values": {"formation_energy_eV_per_atom": -0.555, "energy_above_hull_meV_per_atom": 21, "cohesive_energy_eV_per_atom": 5.11, "band_gap_eV": 0.0, "states_at_fermi_level_per_eV_per_atom": 0.37, "unenhanced_sommerfeld_coefficient_mJ_per_K2_per_mol_of_atoms": 0.87, "density_g_per_cm3": 9.83, "volume_Å3_per_atom": 14.84, "magnetic_order": "none", "formation_energy_with_spin_orbit_eV_per_atom": -0.555, "band_gap_with_spin_orbit_eV": 0.0, "states_at_fermi_level_with_spin_orbit_per_eV_per_atom": 0.38, "dimensions_of_bonding": 3, "is_polar": false, "nearest_neighbours_Å": {"Hf–Cu": 2.64, "Hf–Ni": 2.64, "Cu–Al": 2.66, "Ni–Al": 2.66, "Pd–Al": 2.7}, "neighbours": {"Hf": "2 Ni at 2.64 Å, 4 Cu (2 at 2.64 and 2 at 2.73 Å), 2 Pd at 2.73 Å and 6 Al (1 at 3.01, 4 at 3.08 and 1 at 3.23 Å)", "Ni": "4 Hf at 2.64 Å, 4 Al at 2.66 Å and 6 Cu (4 at 3.08 and 2 at 3.12 Å)", "Pd": "4 Al at 2.70 Å, 4 Hf at 2.73 Å and 6 Cu (4 at 3.08 and 2 at 3.12 Å)", "Cu1": "4 Hf at 2.64 Å, 4 Al at 2.66 Å, 4 Ni at 3.08 Å and 2 Pd at 3.12 Å", "Cu2": "4 Al at 2.70 Å, 4 Hf at 2.73 Å, 4 Pd at 3.08 Å and 2 Ni at 3.12 Å", "Al": "2 Ni at 2.66 Å, 4 Cu (2 at 2.66 and 2 at 2.70 Å), 2 Pd at 2.70 Å and 6 Hf (1 at 3.01, 4 at 3.08 and 1 at 3.23 Å)"}, "lowest_mixture_of_other_formulas": [{"formula": "Hf3NiCu2Al3", "space_group": "P-62m", "share_of_atoms": 0.298, "formation_energy_eV_per_atom": -0.545, "structure_is_from": "OQMD"}, {"formula": "HfNiAl", "space_group": "P-62m", "share_of_atoms": 0.276, "formation_energy_eV_per_atom": -0.674, "structure_is_from": "the Materials Project"}, {"formula": "HfPdCu4", "space_group": "F-43m", "share_of_atoms": 0.265, "formation_energy_eV_per_atom": -0.333, "structure_is_from": "OQMD"}, {"formula": "PdAl", "space_group": "P2_13", "share_of_atoms": 0.118, "formation_energy_eV_per_atom": -0.926, "structure_is_from": "the Materials Project"}, {"formula": "Hf2Pd3Cu", "space_group": "P4mm", "share_of_atoms": 0.044, "formation_energy_eV_per_atom": -0.7, "structure_is_from": "OQMD"}], "energy_above_that_mixture_meV_per_atom": 21}, "structure": {"cell": {"a": 4.362, "c": 6.24}, "sites": [["Hf", "2g", 0, 0.5, 0.2376], ["Ni", "1a", 0, 0, 0], ["Pd", "1c", 0.5, 0.5, 0.5], ["Cu", "1b", 0.5, 0.5, 0], ["Cu", "1d", 0, 0, 0.5], ["Al", "2g", 0, 0.5, 0.7553]], "relaxed_in": "r²SCAN", "before_relaxation": {"source": "a calculated one from the Open Quantum Materials Database", "space_group": "P-4m2", "cell": {"a": 4.391, "c": 6.242}, "sites": [["Hf", "2g", 0, 0.5, 0.2385], ["Ni", "1a", 0, 0, 0], ["Pd", "1c", 0.5, 0.5, 0.5], ["Cu", "1b", 0.5, 0.5, 0], ["Cu", "1d", 0, 0, 0.5], ["Al", "2g", 0, 0.5, 0.7553]]}}, "notes_on_the_results": {"notes": ["The formation energy is relative to hcp Hf, ferromagnetic fcc Ni, fcc Pd (ferromagnetic in r²SCAN, unlike the real metal; the moments lower that metal by about 10 meV per Pd atom), fcc Cu and fcc Al.", "No lower state came from starting with parallel or opposed spins."]}, "run_times": {"relaxation_and_ground_state": ["The learned potential PET-OMat, first guess at the structure, which DFT may not use (8 atoms): 10 s on 4 vCPUs (AMD EPYC).", "r²SCAN single point, 9 runs: from 10 s (8 atoms, 256 k-points, light settings) to 34 s (16 atoms, 128 k-points, spin-polarised, light settings) on 4 vCPUs (AMD EPYC), summing to 3.3 min.", "r²SCAN single point (16 atoms, 128 k-points, spin-polarised, light settings): 17 s on 16 vCPUs (AMD EPYC).", "r²SCAN relaxation (8 atoms, 288 k-points, 5 steps): 24 s on 4 vCPUs (AMD EPYC).", "r²SCAN relaxation (8 atoms, 720 k-points, 5 steps): 17 s on 16 vCPUs (AMD EPYC).", "r²SCAN single point with band energies (8 atoms, 392 k-points, bands at 186 k-points): 30 s on 4 vCPUs (AMD EPYC).", "r²SCAN single point with density of states (8 atoms, 245 k-points, 1,960-point k-mesh for the density of states): 27 s on 4 vCPUs (AMD EPYC).", "r²SCAN+SOC single point with density of states (8 atoms, 245 k-points, 1,960-point k-mesh for the density of states): 31 s on 16 vCPUs (AMD EPYC).", "Together these used 37 vCPU-minutes."]}}